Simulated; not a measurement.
{"formula": "Y4SiTe2Se", "space_group": "P2/m", "property": "electric field gradients and quadrupole couplings", "method": {"name": "r²SCAN+rVV10", "program": "dft", "known_error": "In our tests on 74 crystals, 83 quadrupole couplings of various elements lay typically 10% from the measured ones, and within 25% four times in five, though small ones can be far off."}, "notes": ["The gradients are for atoms at rest. Vzz is the tensor's principal value of largest size. A site's number counts its element's sites in the structure's order.", "Spin–orbit coupling is left out, which can move the gradients at and beside Te. In our tests it moved some heavy elements' by next to nothing, and Bi's in Bi₂Se₃ by over half."], "caution": "Some of these results are doubtful; see the notes after them.", "structure": {"cell": {"a": 7.254, "b": 4.186, "c": 7.441, "beta": 108.98}, "sites": [["Y", "2m", 0.2493, 0, 0.7802], ["Y", "2n", 0.2308, 0.5, 0.2183], ["Si", "1a", 0, 0, 0], ["Te", "1f", 0, 0.5, 0.5], ["Te", "1g", 0.5, 0, 0.5], ["Se", "1e", 0.5, 0.5, 0]], "relaxed_in": "r²SCAN+rVV10", "starting_structure": "a calculated one from the Alexandria database"}, "values": {"sites": {"Y1": {"Vzz_1e21_V_per_m2": -4.14, "asymmetry": 0.03}, "Y2": {"Vzz_1e21_V_per_m2": 4.05, "asymmetry": 0.19}, "Si": {"Vzz_1e21_V_per_m2": 0.27, "asymmetry": 0.32}, "Te1": {"Vzz_1e21_V_per_m2": 3.71, "asymmetry": 0.61}, "Te2": {"Vzz_1e21_V_per_m2": 4.88, "asymmetry": 0.03}, "Se": {"Vzz_1e21_V_per_m2": -1.52, "asymmetry": 0.64, "Vzz_axis": "at 74° to its shortest bond (to Y)"}}}, "ground_state": {"method": "r²SCAN+rVV10", "program": "dft", "energy_above_hull_meV_per_atom": 0, "magnetic_order": "none"}, "notes_on_the_results": {"notes": ["By Löwdin's projections, Se's p orbital along the axis of Vzz holds 1.56 electrons, and the two across it 1.57 each on average. These counts move charge from anions to cations, so they compare only between sites with like neighbours, and to about 0.03 electron. In our tests an imbalance of under 0.2 electron followed the gradient poorly.", "At Y1, Y2, Si, Te1 and Te2, a coarser mesh of k-points may change the gradient by up to a quarter, or by 0.04 × 10²¹ V/m² where it is small."]}, "run_times": {"this_property": ["r²SCAN+rVV10 single point with electric field gradients, 2 runs (8 atoms): 17 s (936 k-points) and 38 s (1,760 k-points) on 16 vCPUs (AMD EPYC).", "r²SCAN+rVV10 single point (8 atoms, 420 k-points): 16 s on 16 vCPUs (AMD EPYC).", "Together these used 19 vCPU-minutes."]}}